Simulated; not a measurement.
{"formula": "Ba3SrO4", "space_group": "Cmmm", "property": "point defect", "of": {"defect": "N on O's site", "site": ["O", "4h", 0.2595, 0, 0.5]}, "method": {"name": "r²SCAN supercell at one k-point, searched from several starting structures in PBEsol, relaxed in VASP, given its energies by single points in our DFT code, corrected for its size, and set against HSE06's band edges", "program": "VASP 6.6.1 for the supercells' structures, with our DFT code for their energies, our DFT code for the band edges and the permittivity, our DFT code for the search for higher spins, and pydefect 0.10.1 for the correction", "known_error": "Twenty-four acceptors' levels were 0.26 eV from measured ones on average, and mostly too deep; formation energies were 0.5 eV off for Schottky and Frenkel pairs, nearly all in halides, and a like calculation of neutral oxygen vacancies was 0.8 eV off. All those tests but the oxygen vacancies' had VASP's energies for the supercells, and not our DFT code's. For those energies the cells weren't relaxed again in our DFT code, which would usually change the energies only slightly. A capture's relaxation and emission peak are more sensitive to that."}, "notes": ["The remaining notes are on the crystal's structure and ground state.", "The gap in r²SCAN is typically 20 to 30% too narrow, by our tests."], "caution": "Some of these results are doubtful; see the notes after them.", "values": {"host_band_gap_eV": 3.4, "stable_charges": null, "transition_levels": [{"charges": "+3/+1", "above_valence_band_eV": null, "below_conduction_band_eV": null}, {"charges": "+1/0", "above_valence_band_eV": null, "below_conduction_band_eV": null}, {"charges": "0/-1", "above_valence_band_eV": 2.06, "below_conduction_band_eV": 1.33}], "formation_energy_with_fermi_level_at_valence_band_top_eV": {"+3": null, "+2": null, "+1": null, "0": 1.16, "-1": 3.22}, "formation_energy_with_fermi_level_in_mid_gap_eV": 1.16, "growth_for_these_energies": {"favours_the_defect": "most", "chemical_potentials_from_elements_at_0_K_eV": {"N": -1.03, "O": -5.13}, "in_equilibrium_with": ["the phases into which the crystal would decompose, in its place", "N₂ gas at 1000 K and 1 bar", "solid BaO from the Materials Project", "solid Ba₁₂N₇ from our own calculations"]}, "unpaired_electrons": {"+3": null, "+1": 0, "0": 1, "-1": 0}, "capture_of_a_carrier": {"charge_before": -1, "captures": "hole", "zero_phonon_line_eV": 2.06, "relaxation_energy_eV": 0.83, "mean_phonon_energy_meV": 35, "huang_rhys_factor": 23.6, "classical_barrier_to_nonradiative_capture_eV": 0.46, "emission_peak_if_radiative_eV": 1.23, "emission_width_at_300_K_eV": 0.52}}, "structure": {"cell": {"a": 7.719, "b": 10.903, "c": 3.853}, "sites": [["Ba", "2a", 0, 0, 0], ["Ba", "4f", 0.25, 0.25, 0.5], ["Sr", "2b", 0.5, 0, 0], ["O", "4h", 0.2595, 0, 0.5], ["O", "4i", 0, 0.2559, 0]], "relaxed_in": "r²SCAN", "starting_structure": "a calculated one from the Alexandria database"}, "ground_state": {"method": "r²SCAN", "program": "our DFT code", "energy_above_hull_meV_per_atom": 24, "magnetic_order": "none"}, "notes_on_the_results": {"notes": ["Charges from +3 to −1 were calculated, in a supercell of 48 atoms whose images lie 10.2 Å apart. There, at one mean-value k-point, away from Γ, VASP relaxed 24 defect structures with PBEsol, and then, with r²SCAN, the best at each charge that the defect held. A relaxation stops, often at its first step in the second functional, once it is predicted to gain under 4 meV more in the first or 8 meV in the second, and that gain is counted. One that runs out of steps may have up to 50 meV left. The size correction (after Kumagai and Oba) uses a static permittivity of 49 to 64 by axis. Of two sites it is on the one that is lowest at a charge of −1, by 0.18 eV in PBEsol. Its other charges were started only there, and on another site its levels may differ.", "Aligned by the mean electrostatic potential, HSE06's valence-band top lies 0.73 eV below r²SCAN's, and its conduction-band bottom 0.31 eV above r²SCAN's, whose gap is 2.36 eV with the supercell's settings. Unless it is said below, a deep level stays put while those edges move, so its depth changes by that edge's shift.", "The formation energies and levels are from single points in our DFT code with r²SCAN, at the same k-point, on the structures that VASP relaxed: the perfect cell's and the defect's at charges of +3, +2, +1, 0 and −1. The elements' energies are our DFT code's too, as the chemical potentials are. The structures, the spins, the orbitals that decide which states count and the relaxation that follows a capture are VASP's. So are r²SCAN's own gap and band edges above.", "At a charge of −1, it has 4 Ba at 2.68 to 2.72 Å and 2 Sr at 2.71 Å, where O had 2 Sr at 2.68 Å and 4 Ba at 2.73 to 2.78 Å. At a charge of 0, with one unpaired electron and 83% of the atoms' spin on one N, it has 4 Ba at 2.69 to 2.87 Å and 2 Sr at 2.74 Å, where O had 2 Sr at 2.68 Å and 4 Ba at 2.73 to 2.78 Å. At a charge of +3, with two unpaired electrons and 92% of the atoms' spin on one N and one O, it has 1 O at 1.27 Å and 2 Ba at 2.86 Å, where O had 2 Sr at 2.68 Å and 4 Ba at 2.73 to 2.78 Å (of which 2 Ba are now 3.07 Å away and 2 Sr are now 2.93 Å away), and lies 0.3 Å off the site, and one O atom has moved 2.2 Å towards the defect's site.", "These energies put the crystal 24 meV per atom above its competing phases of other formulas, which is within the functional's error, so it is taken as level with them, which narrows the chemical potentials' range or fixes them.", "Where a closed shell's last filled and first empty orbitals lay close in energy and were at least partly localised, our DFT code relaxed it in r²SCAN both without spin and as a triplet. For the charge of +3, where they lay 0.21 eV apart, the triplet was then relaxed in VASP too, and there it lies 0.85 eV lower than the closed shell, and so takes its place. No state with opposed spins and no net moment was sought.", "At a charge of −1 the defect can capture a hole from the valence-band top, which frees 2.06 eV. The atoms then move, by 2.6 amu^½ Å in mass-weighted distance, and give 0.83 eV to phonons, so the emission peaks at 1.23 eV. Of that relaxation, 0.48 eV is the correction for the cell's size, mostly for the ions' polarisation beyond it. The motion and its forces are only those within the cell. By the forces that set off that motion, the phonons' mean energy is 35 meV, and so the Huang–Rhys factor is 24. That makes the band 0.40 eV wide at half its height in the cold, and 0.52 eV at 300 K. The two states' parabolas cross 0.46 eV up, which is the classical barrier to capture without light. Any error in HSE06's gap passes into these energies. Stiff modes rule the phonons' mean energy, so the Huang–Rhys factor is a lower bound. In our tests in GaN, this method's emission peaks were 0.15 to 0.9 eV too low.", "The closed shell at a charge of +1 came out unstable beside a stable open one, from whose structure it wasn't started. So a lower form or spin of it may have been missed, and its energy and levels aren't settled.", "These numbers aren't settled, and are only for information. With the Fermi level at the valence-band top, the formation energy came out at 1.04 eV at a charge of +1.", "N₂ and O₂ are taken as no richer than at 1000 K and 1 bar, and all else is at 0 K. With the Fermi level near enough to the valence-band top, or less than 0.18 eV below the conduction-band bottom, its energy is below zero, so it would form until it had pushed the Fermi level back.", "Its structure at a charge of +1 isn't described here, and may differ by bonds that are broken or made. No charge more positive than +3 was calculated, though it may reach one, so a level may be missing, and the formation energy too high. Each charge's spin was chosen at a k-point that splits degenerate levels, and in PBEsol unless another came close there or a triplet was run as above, so a higher one may be the true one. Only the nearest neighbours are listed, so longer bonds may be left out. HSE06 often makes so wide a gap too narrow, by a few tenths of an eV or, in the widest, by over 2 eV, so levels may lie further from one edge or both than is given, and one just inside the true gap may be missed. The edges' error also passes into the formation energies of charged states, and of those with a shallow or localised carrier.", "With two or more holes, this defect may have a lower structure than the search found, since the atoms around it can then bond or move in more ways than were tried. So the values that this is likeliest to change aren't given, and the others are for the structures that were found."]}, "run_times": {"this_property": ["Our DFT code, r²SCAN single point (8 atoms, 54 k-points): 5 s on 4 vCPUs (AMD EPYC).", "Our DFT code, HSE06 single point with band energies (8 atoms, 54 k-points, bands at 1 k-point): 27 s on 16 vCPUs (AMD EPYC).", "Our DFT code, r²SCAN single point with band energies (8 atoms, 128 k-points, bands at 4 k-points): 7 s on 4 vCPUs (AMD EPYC).", "Our DFT code, r²SCAN DFPT Γ-point phonons, permittivity and Born charges with their ground state (8 atoms, 96 k-points, further k-points of its own for the field's response): 20 s on 16 vCPUs (AMD EPYC).", "pydefect, finite-size charge corrections, 28 runs: 2 to 3 s each on 4 vCPUs (AMD EPYC), summing to 64 s.", "Our DFT code, r²SCAN relaxation of a supercell's atoms, to compare its spins, 2 runs (48 atoms, 1 k-point): 47 s (4 steps) and 2.4 min (spin-polarised, 7 steps) on 4 vCPUs (AMD EPYC).", "Our DFT code, r²SCAN single point, 6 runs (48 atoms, 1 k-point): from 20 s (charged cell) to 46 s (spin-polarised) on 4 vCPUs (Intel Xeon), summing to 3.2 min.", "Its runs, timed or not, include those on the perfect crystal, and any on an element, but not those behind its hull of competing phases."]}}